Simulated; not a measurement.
{"formula": "Ti10CuSn6", "space_group": "P-31m", "property": "altermagnetism and spin splitting", "method": {"name": "r²SCAN", "program": "dft", "known_error": "Its classing of a given order agreed with a second analysis for all 137 antiferromagnets in our tests, so it is as sure as the calculated order and structure."}, "notes": ["The values leave out spin–orbit coupling.", "The remaining notes are on the crystal's structure and ground state.", "r²SCAN can give a metal moments that are too large, or that the real one lacks, and can choose the wrong order."], "caution": "The crystal's structure or ground state is in some doubt; see the notes after the results.", "values": {"is_altermagnet": false, "largest_spin_moment_within_a_sphere_μB": 0.64, "best_other_order_less_best_altermagnet_meV_per_magnetic_atom": -8.6}, "structure": {"cell": {"a": 8.109, "c": 5.539}, "sites": [["Ti", "2c", "1/3", "2/3", 0], ["Ti", "2d", "1/3", "2/3", 0.5], ["Ti", "6k", 0.2567, 0, 0.2656], ["Cu", "1a", 0, 0, 0], ["Sn", "6k", 0.3877, 0, 0.7561]], "relaxed_in": "r²SCAN", "starting_structure": "a calculated one from the Materials Project"}, "ground_state": {"method": "r²SCAN", "program": "dft", "energy_above_hull_meV_per_atom": 17, "magnetic_order": "antiferromagnetic", "kind_of_order_is_decided_in_this_method": false}, "notes_on_the_results": {"notes": ["In the calculated order, spins are opposed in half of the Ti1–Ti2 pairs at 2.77 Å and in 5/6 of the Ti2–Ti3 pairs at 3.33 Å. An element's sites are numbered as they come in the structure. The real crystal's pattern can be another.", "It isn't an altermagnet, since a translation takes one spin's atoms to the other's, which makes the two spins' bands the same at every k-point. Of the orders that were searched, the best altermagnet lies 8.6 meV per Ti higher. That compares the best order of each sort on the structure and k-points of the search's rougher runs, and so leaves out what each gains by relaxing.", "The remaining notes are on the crystal's structure and ground state.", "The magnetic order is undecided, since the lowest states are too close to rank with confidence.", "In its magnetic order, a distortion strains the crystal by up to 0.8% and shifts atoms by up to 0.08 Å, which is averaged out in the structure that is given."]}}